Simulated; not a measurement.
{"material": "amorphous B₅₁Si₄₉ oxynitride with 33% N", "family": "silicate glasses and oxynitrides", "design": {"base": "B", "second": "Si", "second_percent": 49, "third": null, "third_percent": 0, "fourth": null, "fourth_percent": 0, "nitrogen": 33}, "nominal_atomic_percent": {"B": 20.42, "N": 19.79, "O": 40.18, "Si": 19.62}, "method": "One cell of this glass, which learned potentials quenched from the melt and DFT then relaxed. One cell's values scatter about the glass's. Springs kept the hot anions from pairing. So fast a quench leaves more disorder than a real glass has, and the composition may really crystallise or unmix. VASP then calculated the cells in r²SCAN+rVV10 at one k-point, without spin. A cell counts as relaxed if no force is over 0.15 eV/Å. A learned potential proposes how the ions follow a strain or a field, and directions in which it slides are pinned. That can leave one cell's modulus a fifth too high. The moduli are Voigt's averages, an upper bound. Neighbours are counted within 1.32 times the cation's usual distance to its three nearest anions, and their means are over the cations. The mean bond length averages each kind of bond's median. The formation energy is from the elements' crystals and molecules, whose runs had their own cutoff and k-meshes, with no correction. The electrons' responses are plain r²SCAN's. The spectrum is of independent electrons on a finer mesh, with the empty bands raised by HSE06's shift. Tauc's line is fitted where α is 30,000 to 200,000 per cm, and no gap is given where it ends well below the cells' lowest transitions. The index is at 633 nm, from ε∞ in a finite field, with that spectrum's dispersion.", "check_against_measurements": {"summary": "Against measurements on dense films and bulk glasses of oxides and oxynitrides, this method's mean error, and its root-mean-square error in a change, were: density 1% low and 5% (45 cases); Young's modulus 18% low and 21% (29 cases); index 1% high and 3% (34 cases); dielectric constant κ 3% low and 37% (76 cases); Tauc gap 13% low and 23% (31 cases, and 1 with no value). Over amorphous materials of all sorts, they were 1% high and 2% for 50 bond lengths, and 1% high and 13% for 53 coordination numbers. No formation energy or thermal conductivity was compared.", "properties": {"density": {"bar": "met", "least_change_taken_as_resolved": "12%"}, "Young's modulus": {"bar": "missed, with an error in a change of 21% (23% among films), against a bar of 11% and 64% for predicting no change", "least_change_taken_as_resolved": "26%"}, "refractive index": {"bar": "missed, with an error in a change of 4.1% among films, against a bar of 3.5% and 19% for predicting no change", "least_change_taken_as_resolved": "7%"}, "dielectric constant κ": {"bar": "missed, with an error in a change of 37% (45% among films), against a bar of 15% and 90% for predicting no change", "least_change_taken_as_resolved": "57%"}, "Tauc gap": {"bar": "missed, with an error in a change of 23%, against a bar of 9% and 39% for predicting no change", "least_change_taken_as_resolved": "26%"}, "mean bond length": {"bar": "missed, with an error in a change of 2.7% among films, against a bar of 2% and 22% for predicting no change", "least_change_taken_as_resolved": "4%"}, "mean coordination number": {"bar": "missed, with an error in a change of 13% (15% among films), against a bar of 10% and 69% for predicting no change", "least_change_taken_as_resolved": "17%"}}}, "caution": "Some of these results are doubtful; see the notes after them.", "atoms_in_the_cell": {"B": 20, "N": 20, "O": 40, "Si": 20}, "density_g_per_cm3": 2.052, "youngs_modulus_gpa": 55.256, "mean_coordination": 3.45, "mean_bond_length_angstrom": 1.558, "formation_energy_ev_per_atom": -2.058, "static_dielectric_constant": 4.08, "refractive_index": 1.57, "tauc_gap_ev": 4.978, "bulk_modulus_gpa": 39.958, "shear_modulus_gpa": 21.763, "electronic_dielectric_constant": 2.422, "hse06_gap_between_levels_at_gamma_ev": 3.773, "failures": [], "structure_from_the_learned_potential": {"cubic_cell_side_angstrom": 11.104, "positions_angstrom": {"B": [[5.426, 0.515, 9.469], [9.465, 9.239, 7.348], [6.501, 5.57, 8.094], [6.88, 0.792, 0.478], [8.064, 7.232, 7.061], [5.746, 2.268, 0.517], [10.451, 7.107, 6.474], [4.189, 4.008, 3.454], [0.698, 4.913, 5.587], [8.574, 7.984, 1.705], [6.091, 3.012, 4.335], [4.717, 4.011, 7.525], [4.5, 10.36, 8.371], [5.272, 5.604, 10.121], [0.396, 10.132, 4.089], [1.95, 3.259, 3.806], [3.099, 8.254, 7.928], [0.295, 5.25, 9.709], [1.817, 6.999, 6.104], [4.188, 1.615, 3.864]], "N": [[5.953, 1.251, 10.551], [0.263, 3.906, 6.532], [1.995, 8.021, 7.101], [1.507, 5.241, 8.904], [1.506, 4.549, 4.429], [3.374, 2.861, 3.833], [4.122, 0.563, 8.786], [10.691, 4.028, 9.313], [3.964, 5.337, 10.491], [5.959, 10.318, 8.85], [2.839, 6.902, 5.088], [10.547, 8.513, 6.779], [1.277, 9.277, 4.784], [8.08, 8.676, 7.352], [5.5, 1.687, 4.525], [6.124, 4.262, 7.503], [0.508, 6.336, 5.976], [10.932, 2.417, 0.484], [6.359, 5.842, 9.481], [1.203, 10.776, 7.215]], "O": [[9.013, 4.458, 0.207], [1.085, 2.633, 2.946], [10.543, 10.838, 4.801], [9.57, 10.465, 7.924], [10.989, 6.126, 10.676], [10.18, 10.744, 0.458], [8.736, 3.582, 6.998], [6.162, 10.051, 3.191], [3.671, 9.013, 3.475], [4.891, 9.784, 1.239], [9.871, 2.308, 4.859], [6.923, 6.531, 7.213], [7.173, 3.41, 5.043], [9.197, 6.791, 1.478], [9.378, 0.639, 2.707], [4.206, 2.753, 7.342], [6.783, 1.868, 1.365], [9.186, 6.558, 6.653], [3.484, 2.779, 9.913], [3.448, 7.378, 8.925], [3.866, 9.379, 7.753], [2.197, 3.801, 0.878], [4.864, 3.228, 0.856], [10.343, 1.663, 7.401], [3.852, 5.053, 7.776], [9.071, 1.823, 10.178], [0.232, 0.564, 9.531], [8.008, 0.473, 4.882], [0.406, 10.208, 2.711], [6.208, 10.391, 6.187], [11.043, 4.77, 1.789], [3.829, 0.479, 3.181], [5.537, 3.956, 3.534], [7.365, 10.666, 0.748], [3.637, 5.174, 3.0], [1.831, 7.146, 2.883], [7.223, 8.15, 1.463], [6.827, 1.67, 6.89], [1.765, 2.434, 8.167], [9.254, 9.044, 2.229]], "Si": [[6.852, 9.812, 7.548], [11.002, 0.284, 7.955], [0.847, 3.779, 8.14], [10.058, 10.432, 2.016], [2.384, 8.235, 4.031], [0.748, 3.356, 1.521], [2.397, 5.873, 3.781], [4.542, 10.161, 2.827], [3.093, 5.803, 9.005], [7.208, 3.253, 6.671], [3.559, 3.783, 0.039], [9.786, 3.262, 10.528], [9.457, 0.843, 4.312], [10.031, 5.599, 0.812], [6.58, 0.766, 5.542], [1.005, 9.317, 6.536], [3.297, 2.039, 8.499], [6.499, 9.597, 1.623], [10.431, 1.0, 10.757], [10.059, 2.851, 6.383]]}}, "structure_relaxed_by_dft": {"cubic_cell_side_angstrom": 11.118, "positions_angstrom": {"B": [[5.437, 0.544, 9.503], [9.492, 9.239, 7.325], [6.536, 5.543, 8.19], [6.897, 0.838, 0.49], [8.107, 7.221, 7.132], [5.742, 2.301, 0.53], [10.496, 7.092, 6.512], [4.183, 3.984, 3.448], [0.71, 4.917, 5.592], [8.59, 8.007, 1.687], [6.089, 3.014, 4.35], [4.737, 4.01, 7.571], [4.512, 10.399, 8.383], [5.257, 5.606, 10.201], [0.407, 10.161, 4.074], [1.945, 3.242, 3.809], [3.124, 8.274, 7.921], [0.29, 5.254, 9.716], [1.841, 7.003, 6.096], [4.191, 1.602, 3.88]], "N": [[5.975, 1.295, 10.57], [0.275, 3.906, 6.532], [2.043, 8.048, 7.062], [1.511, 5.242, 8.916], [1.494, 4.543, 4.421], [3.372, 2.846, 3.856], [4.116, 0.575, 8.838], [10.703, 4.027, 9.323], [3.929, 5.363, 10.536], [5.971, 10.381, 8.862], [2.828, 6.904, 5.048], [10.587, 8.511, 6.774], [1.286, 9.299, 4.767], [8.124, 8.673, 7.362], [5.506, 1.681, 4.543], [6.148, 4.247, 7.572], [0.537, 6.334, 6.003], [10.924, 2.408, 0.476], [6.36, 5.794, 9.574], [1.202, 10.784, 7.213]], "O": [[9.015, 4.465, 0.192], [1.084, 2.617, 2.938], [10.568, 10.873, 4.789], [9.577, 10.487, 7.875], [10.988, 6.13, 10.682], [10.184, 10.746, 0.445], [8.756, 3.59, 7.004], [6.154, 10.031, 3.187], [3.639, 8.996, 3.391], [4.906, 9.836, 1.206], [9.87, 2.329, 4.848], [6.972, 6.525, 7.337], [7.148, 3.445, 5.075], [9.22, 6.818, 1.463], [9.401, 0.65, 2.694], [4.207, 2.76, 7.362], [6.781, 1.908, 1.39], [9.236, 6.54, 6.725], [3.483, 2.806, 9.926], [3.44, 7.393, 8.927], [3.9, 9.396, 7.784], [2.169, 3.789, 0.874], [4.833, 3.236, 0.871], [10.362, 1.672, 7.391], [3.873, 5.06, 7.814], [9.063, 1.824, 10.185], [0.201, 0.56, 9.522], [8.02, 0.485, 4.864], [0.415, 10.231, 2.692], [6.257, 10.402, 6.216], [11.028, 4.757, 1.789], [3.834, 0.458, 3.203], [5.536, 3.928, 3.508], [7.383, 10.722, 0.765], [3.621, 5.148, 2.978], [1.796, 7.133, 2.859], [7.244, 8.19, 1.422], [6.859, 1.671, 6.894], [1.758, 2.43, 8.184], [9.262, 9.065, 2.238]], "Si": [[6.909, 9.846, 7.593], [11.01, 0.291, 7.941], [0.846, 3.782, 8.15], [10.071, 10.447, 2.007], [2.364, 8.231, 3.997], [0.724, 3.344, 1.522], [2.382, 5.86, 3.75], [4.533, 10.16, 2.803], [3.098, 5.815, 9.033], [7.221, 3.262, 6.7], [3.537, 3.802, 0.045], [9.786, 3.264, 10.533], [9.469, 0.858, 4.301], [10.033, 5.606, 0.806], [6.595, 0.761, 5.549], [1.021, 9.327, 6.525], [3.297, 2.044, 8.521], [6.512, 9.633, 1.606], [10.425, 0.993, 10.76], [10.075, 2.863, 6.378]]}}, "notes_on_the_results": {"known_limit": "Over the 6 cells of amorphous B₅₁Si₄₉ oxynitride with 33% N, 11 of the 123 B atoms have only two neighbours. The learned potential's fast quench often leaves such atoms, so boron's coordination here, and the properties that depend on it, needn't be a real glass's."}, "run_times": ["melt and quench on the learned potential PET-MAD-S 1.6 (with VASP's single points, to correct its pressure), 6 runs (100 to 102 atoms): 3,668 to 6,887 s each on 4 vCPUs (AMD EPYC, Intel Xeon).", "r²SCAN+rVV10 relaxation in VASP, 6 runs (100 to 102 atoms): 290 to 576 s each on 16 vCPUs (AMD EPYC, Intel Xeon).", "r²SCAN response to a field in VASP, 4 runs (100 atoms): 510 to 1,292 s each on 16 vCPUs (AMD EPYC, Intel Xeon).", "r²SCAN+rVV10 force constants in VASP, 4 runs (100 atoms): 363 to 651 s each on 16 vCPUs (AMD EPYC, Intel Xeon).", "r²SCAN+rVV10 elastic constants in VASP, 6 runs (100 to 102 atoms): 496 to 1,005 s each on 16 vCPUs (AMD EPYC, Intel Xeon).", "HSE06 levels in VASP, 4 runs (100 atoms): 116 to 142 s each on 16 vCPUs (AMD EPYC, Intel Xeon).", "r²SCAN optical spectrum in VASP, 4 runs (100 atoms): 413 to 618 s each on 16 vCPUs (AMD EPYC, Intel Xeon).", "r²SCAN response to a field in VASP (again, by damped steps, as the Born charges had missed their sum rule) (100 atoms): 1,024 s on 16 vCPUs (Intel Xeon)."]}